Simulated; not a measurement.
{"formula": "AgAl3As2Te2", "space_group": "P-4m2", "property": "barrier to an ion's migration", "of": {"ion": "Ag", "charge": 1, "mechanism": "interstitial", "path": "the easiest that leads in all three directions"}, "method": {"name": "r²SCAN+rVV10 in a supercell, on paths from nudged elastic bands in the learned potential PET-MAD", "program": "The DFT code, with UPET 0.3.1 and ASE 3.30 for the paths", "known_error": "For insulators' own interstitials we have compared only four barriers with measurements, and plain r²SCAN was 0.2 to 0.4 eV too low for F in three fluorites, and 0.06 for Ag in AgBr; the highest of those barriers is about 1.0 eV."}, "notes": ["The barrier is the least energy, above the lowest form of one isolated interstitial, at which the hops that were found join into one network in three directions. The energy to make the interstitial, its binding to other defects, and zero-point motion are left out.", "The supercell has 64 atoms and repeats every 11.7 Å, with the crystal's lattice held. The interstitial is made by adding Ag⁺, against a uniform background charge, so no polaron goes with it.", "The potential's own figures, the hops' lengths and the size corrections come from structures that the learned potential PET-MAD relaxed and DFT didn't. The potential was trained on r²SCAN, and has no notion of charge.", "Each energy has its own size correction, for the strain between the defect and its periodic copies, which the potential finds in a cell of 256 atoms.", "The search follows a limited number of forms and hops, and can miss a lower path.", "Fixed settings of the search for hops, unless a run says otherwise: BFGS relaxes the defect's forms to 0.015 eV/Å or for 150 steps, whichever comes first. Each hop is first relaxed halfway along, in up to 5 of the roomiest ways past the atoms in between. Only hops that may bear on a barrier, and a few more, get a band, by one of those ways. Another way gets one only if its middle lies below that band's top, so a lower way can be missed. A band starts with 5 to 9 images between its ends, and has springs of 1 eV/Å² and the improved tangent. FIRE moves it to 0.3 eV/Å or for 25 steps, and then, with its top image climbing and looser limits for the others, to 0.04 eV/Å or for 80 steps. A band that passes a resting place is split there. A top image that hasn't settled is then moved on its own, by BFGS. A hop is given up if its ends relax to other places, if over 0.12 eV/Å is left on its top image, or if an atom jumps over 2.2 Å between images. In a larger cell BFGS relaxes each form and saddle to 0.01 eV/Å or for 110 steps, with a saddle kept from moving along its unstable mode, or along its band if none is found. It counts as lost there if its fastest atom's distance to one of its 4 nearest neighbours changes by over 0.3 Å. Any band still running 120 minutes into the search is stopped, and so is any relaxation at 180 minutes.", "Fixed settings of the denser bands in PET-MAD: up to 12 hops that still have no saddle, and may decide the easiest path or the barrier that was asked for, get such bands from two starts, and keep the lower. Those have 7 to 35 images between their ends, whatever number the run has set, and springs of 5 eV/Å². FIRE moves them whole for up to 250 steps, and only then do their top images climb, by BFGS. They are given up 220 minutes into the search, and in this potential the search's other two limits on time are 180 minutes longer than usual.", "Fixed settings of DFT's correction of a hop: it takes up to 10 quasi-Newton steps, which start from the potential's force constants and move no atom over 0.2 Å. They end once the next is predicted to change the energy by under 0.02 eV, or 0.06 after the last that is allowed, and that change is added. A saddle whose first forces reach 0.15 eV/Å (rms) is also tested by a step off it, if any step is left.", "The values leave out spin–orbit coupling.", "The remaining notes are on the crystal's structure and ground state.", "r²SCAN+rVV10 puts Cu's and Ag's filled d levels too high, so such a compound's gap is typically 0.6 to 1.1 eV too narrow, and can close."], "structure": {"cell": {"a": 4.123, "c": 12.369}, "sites": [["Ag", "1a", 0, 0, 0], ["Al", "1d", 0, 0, 0.5], ["Al", "2f", 0.5, 0.5, 0.2775], ["As", "2g", 0, 0.5, 0.3886], ["Te", "2g", 0, 0.5, 0.8522]], "relaxed_in": "r²SCAN+rVV10", "starting_structure": "a calculated one, made by putting other elements into a structure from the Materials Project or the Crystallography Open Database and relaxing it with the learned potential PET-OMat"}, "values": {"barrier_in_all_three_directions_eV": 1.24, "hops_calculated_in_DFT": [{"between": "form D and form F", "length_Å": 2.71, "direction": "in the ac plane", "saddle_above_the_lowest_form_eV": 1.09}, {"between": "form E and form F", "length_Å": 2.48, "direction": "in the ac plane", "saddle_above_the_lowest_form_eV": 1.24}], "energy_above_the_lowest_form_eV": {"form A": 0.0, "form B": 0.01, "form C": 0.07}, "neighbours_of_the_moving_ion": {"at_the_limiting_saddle": "3 As at 2.54 Å and 3 Al at 2.56 to 2.60 Å", "nearest_other_atom_there": "As at 3.54 Å", "nearest_As_there_had_they_not_moved": "2.31 to 2.39 Å"}, "size_correction_in_the_barrier_eV": -0.01, "by_the_learned_potential_alone": {"barrier_in_all_three_directions_eV": 1.21, "energies_along_the_limiting_hop_without_size_correction_eV": [0.95, 1.03, 1.15, 1.22, 1.2, 1.14, 1.07], "limiting_hop_bows_by_Å": 0.0}}, "ground_state": {"method": "r²SCAN+rVV10", "program": "dft", "energy_above_hull_meV_per_atom": 32, "magnetic_order": "none"}, "notes_on_the_results": {"notes": ["As the potential relaxes it, without DFT, the interstitial can rest in several forms. Form A is at (0.00, 0.50, 0.12), with 2 Al at 2.93 Å, 5 Te at 2.99 to 3.26 Å and 2 Ag at 2.71 Å. Form B, which is 0.05 eV higher, is a pair of Ag atoms 2.80 Å apart, in place of one on a site of Ag. Form C, which is 0.06 eV higher, is at (0.50, 0.50, 0.00), with 4 Te at 2.87 Å, 2 Al at 3.54 Å and 4 Ag at 2.87 Å. Form D, which is 0.29 eV higher, is at (0.00, 0.00, 0.24), with 2 Te at 2.73 Å, 2 As at 2.75 Å, 5 Al at 2.98 to 3.19 Å and 1 Ag at 2.85 Å. Form E, which is 0.93 eV higher, is at (0.50, 0.50, 0.50), with 4 As at 2.61 Å and 6 Al at 2.85 to 2.96 Å. Form F, which is 1.06 eV higher, is at (0.50, 0.00, 0.39), with 4 Al at 2.64 Å, 5 As at 2.83 to 2.95 Å and 1 Te at 2.99 Å.", "For 1 of the other forms, DFT's energy is that of a structure which the potential relaxed and DFT didn't, since DFT's forces on it were already small. The path also needs 2 other kinds of hop, with lower saddles, which this calculation left to the potential.", "On the potential's interstitial and saddle, r²SCAN+rVV10 found forces of 0.05 eV/Å (rms). Relaxing them in r²SCAN+rVV10 moved atoms by up to 0.15 Å. That took 1 step for the interstitial and 1 step for the saddle.", "Of 13 candidate hops, the potential has a finished band for 10. The search dropped 3 of the 13 beforehand, for lying over about 5 eV halfway or for sliding to another resting place. With no correction for the cell's size, it has the limiting hop's top at 1.22 eV. The lowest hops that this calculation left to the potential are one from form A to form B, in which 2 atoms move together, by 1.60 and 0.92 Å, with its top at 0.04 eV; one from form A to form A, in which 2 atoms move together, by 2.52 and 2.51 Å, at 0.11 eV; one from form B to form C, in which 2 atoms move together, by 2.29 and 1.60 Å, at 0.30 eV.", "The easiest path, which crosses the crystal along a, or along a like direction in a separate row, takes 0.08 eV, by a calculation that rests partly on structures which only the potential relaxed.", "In the supercell the potential has 0.04 eV for the saddle that limits its own easiest path, and on the same structures, with no atom moved, a second potential, PET-OMat, has 0.04 eV."]}, "run_times": {"this_property": ["The learned potential PET-MAD, relaxations and nudged elastic bands for an interstitial's hops, then single points of the smaller cell in PET-OMat (65 atoms, at least 10 paths, minima and saddles relaxed again with 257 atoms): 7.7 min on 16 vCPUs (AMD EPYC).", "The learned potential PET-MAD, finite-difference Hessian to precondition DFT's steps, 5 runs (65 atoms): 55 to 59 s each on 4 vCPUs (AMD EPYC), summing to 4.8 min.", "r²SCAN+rVV10 single point, 9 runs (65 atoms, 1 k-point, charged cell): 33 to 47 s each on 4 vCPUs (AMD EPYC), summing to 6.0 min.", "Together these used 2.8 vCPU-hours."]}}